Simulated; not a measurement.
{"formula": "In3PaF8", "space_group": "Pm-3m", "property": "orbital make-up of the electronic states", "method": {"name": "r²SCAN, with Löwdin's projections of the states", "program": "our DFT code", "known_error": "In our tests on 61 crystals, our DFT code and VASP agreed within 0.05 eV on a centre and 1 point on a share nine times in ten, but another choice of orbitals often changes a share by 10 to 60% of itself, and typically moves a centre by 0.1 eV, or by 0.3 for an early metal's d and 0.7 for a metal's p."}, "notes": ["Our DFT code projects the states on free atoms' orbitals, made orthogonal by Löwdin's method, and our own script averages over energy, so counts and shares are approximate.", "A shell's centre is the mean energy of the middle 80% of its filled states, over all its element's atoms, and its marks are the means around their 10% and 90% points. Its count includes its share of the bonds, so a formally empty shell has one too.", "What a shell has below the lowest energy that is counted, as in the 2s bands of N, O and F, is left out, so its count can be short.", "Energies are from the valence-band top, and states are counted down to −12 eV, or −17 for In 5s. A shell may have gaps between its marks, so its centre is a mean and needn't be a level. Weight in a distant band can pull a mark far out, and the centre too.", "In reality the 5f states of Pa are much changed by spin–orbit coupling and by correlation, which are left out, so their figures are only a rough guide.", "The shares of the highest filled and the lowest empty state are means over any states that are degenerate with them. Those within 0.3 eV can differ, since a flatter band nearby can outweigh that state.", "The rest of the states lies in shells that aren't named, such as most elements' outer s, or in no orbital, as between the atoms. Most metals' empty p shells aren't projected on, so their neighbours' counts and shares take in part of that weight.", "The d shell of Pa is wide enough to take in part of the neighbours' states, so its weight in the filled states can be too high.", "These states are calculated without spin–orbit coupling, which would split In 5p.", "The remaining notes are on the crystal's structure and ground state.", "Few compounds of Pa have been made, so a missing competing phase is likelier than usual.", "Where empty 5f levels set the gap, that in r²SCAN can be far narrower than a hybrid functional's, and we haven't tested it against measurement.", "With spin–orbit coupling a gap in r²SCAN is usually too narrow, so it needn't be nearer the real one than the gap without."], "values": {"filled_shells": {"In 5s": {"electrons_per_atom": 1.8, "centre_eV": -1.03, "lower_mark_eV": -5.1, "upper_mark_eV": 0.0}, "In 5p": {"electrons_per_atom": 0.4, "centre_eV": -4.14, "lower_mark_eV": -5.4, "upper_mark_eV": -1.2}, "Pa 6d": {"electrons_per_atom": 1.3, "centre_eV": -5.35, "lower_mark_eV": -5.6, "upper_mark_eV": -4.3}, "Pa 5f": {"electrons_per_atom": 1.3, "centre_eV": -3.96, "lower_mark_eV": -5.0, "upper_mark_eV": -0.5}, "F 2p": {"electrons_per_atom": 5.5, "centre_eV": -4.11, "lower_mark_eV": -5.4, "upper_mark_eV": -3.0}}, "shares_within_0.3_eV_of_the_valence_band_top_percent": {"In 5s": 75, "F 2p": 18, "Pa 5f": 3, "In 5p": 2, "Pa 6d": 1, "the rest": 1}, "shares_within_0.3_eV_of_the_conduction_band_bottom_percent": {"Pa 5f": 89, "F 2p": 7, "In 5p": 2, "the rest": 2}, "shares_of_the_highest_filled_state_percent": {"In 5s": 82, "F 2p": 12, "Pa 5f": 7}, "shares_of_the_lowest_empty_state_percent": {"In 5p": 62, "Pa 5f": 30, "the rest": 7}}, "structure": {"cell": {"a": 6.091}, "sites": [["In", "3c", 0, 0.5, 0.5], ["Pa", "1a", 0, 0, 0], ["F", "8g", 0.2105, 0.2105, 0.2105]], "relaxed_in": "r²SCAN", "starting_structure": "a calculated one from the Alexandria database"}, "ground_state": {"method": "r²SCAN", "program": "our DFT code", "energy_above_hull_meV_per_atom": 67, "magnetic_order": "none"}, "run_times": {"this_property": ["Our DFT code, r²SCAN single point with density of states (12 atoms, 4×4×4 k-mesh, 9×9×9 k-mesh for the density of states): 9 s on 16 vCPUs (Intel Xeon)."]}}